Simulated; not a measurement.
{"formula": "MgNiSn", "space_group": "P4/nmm", "property": "optical response and colour of a metal", "method": {"name": "r²SCAN", "program": "dft", "known_error": "In our tests on 21 metals, its reflectance near 633 nm missed the measured one by 4 percentage points in the median, but by 19 to 28 in copper, TiN and AuAl₂, and in an earlier test by 38 in VN."}, "notes": ["The spectrum is that of independent particles, without local fields or spin–orbit coupling. The free electrons' damping isn't calculated, but taken as 0.1 eV. The transitions between bands are smeared by 0.1 eV, and their lifetimes, which would smooth peaks and dips, are left out.", "A reflectance is a flat surface's at normal incidence, and the colour is that of its mirror reflection in daylight. They and ε are means over polarisations. The film is free-standing and has that mean ε, and the sunlight is AM1.5G. The sphere is far smaller than the wavelength, and a value for a range is a mean over photon energy. The dip is the lowest clear local minimum from 390 to 750 nm, and its place is only rough.", "The lowest plasmon is taken as the first energy at which ε₁ rises through zero with an ε₂ under 2, or under 5 if that zero is sharp. The strongest peak of energy loss can lie far higher. Over 8 eV ε₁ often grazes zero, so the plasmon can be many eV wide, and another zero could have counted. Its energy hasn't been tested against measurement."], "caution": "The crystal's structure or ground state is in some doubt; see the notes after the results.", "values": {"unscreened_plasma_energy_of_free_electrons_eV": 5.7, "least_unscreened_plasma_energy_over_polarisations_eV": 5.21, "polarisation_of_plasmon_and_onset": "across c", "lowest_plasmon_eV": 13.95, "interband_onset_eV": null, "reflectance_percent": {"450 nm": 40, "550 nm": 31, "633 nm": 48, "650 nm": 51}, "permittivity_at_633_nm": {"ε1": -3.4, "ε2": 7.8}, "dip_in_reflectance": {"wavelength_nm": 530, "reflectance_percent": 30}, "interband_ε2": {"0.5 eV": 55, "0.75 eV": 36, "1 eV": 14, "1.25 eV": 8.9, "1.5 eV": 8.3, "2 eV": 7.0, "3 eV": 14, "5 eV": 8.1}, "plasmonic_quality_−ε1/ε2_at_633_nm": 0.44, "colour_CIELAB": {"L*": 66, "a*": 15, "b*": -4, "C*": 16}, "sunlight_absorbed_by_an_opaque_piece_percent": 40, "daylight_through_a_10_nm_film_percent": 51, "width_of_hyperbolic_range_eV": 0.0, "absorption_of_a_small_sphere_in_water_um2_per_um3": {"400 to 700 nm": 19, "700 to 1350 nm": 8.6}, "mean_interband_ε2_from_800_to_2500_nm": 21}, "structure": {"origin_choice": 2, "cell": {"a": 4.229, "c": 6.188}, "sites": [["Mg", "2c", 0.25, 0.25, 0.2794], ["Ni", "2a", 0.75, 0.25, 0], ["Sn", "2c", 0.25, 0.25, 0.7564]], "relaxed_in": "r²SCAN", "starting_structure": "a calculated one from the Alexandria database"}, "ground_state": {"method": "r²SCAN", "program": "dft", "energy_above_hull_meV_per_atom": 49, "magnetic_order": "none"}, "notes_on_the_results": {"notes": ["The free electrons' plasma energy is 5.70 eV (5.9 across c and 5.2 along c). The plasmon is given for light polarised across c, where the crystal conducts best. That polarisation's ε₁ first rises through zero at 2.23 eV, but with an ε₂ of 7.0 that is too damped to count as a plasmon. The lowest zero that is sharp, or has little loss, is the plasmon at 13.95 eV.", "Up to 8 eV, the mean ε₂ of the transitions between bands has a local peak of 17 at 3.3 eV. For light polarised across c, the ε₂ of the transitions between bands is already over 1 at 0.3 eV, the lowest energy that is looked at, so no onset is given. A clear window, in which it stays under 1 just above the plasmon, is looked for only where the plasmon lies under 5 eV.", "At 633 nm, by axis, ε is −4.8 + 8.9i across c and −0.71 + 5.6i along c. Depending on the polarisation, it reflects 55% across c and 36% along c, a contrast of 19 points.", "Between 0.5 and 5 eV, a small sphere of it in water absorbs with its most prominent peak at 2.08 eV, where its cross-section for each volume is 27 μm² per μm³ and ε is −2.8 + 7.6i for the polarisation that absorbs most. By 5 eV that cross-section has risen further, to 65. The sphere's plasmon needs ε₁ near −3.5 and a small ε₂.", "From 2.01 eV to 2.23 eV, ε₁ is negative for one polarisation and positive for another, and that is the widest of several such stretches. But to count as hyperbolic it has to be larger in size than ε₂ in both, and no such range is 0.05 eV wide. Within that stretch it comes nearest at 2.11 eV, where ε is −2.2 + 7.4i across c and 1.6 + 5.4i along c.", "The remaining notes are on the crystal's structure and ground state.", "The crystal lies 49 meV per atom above another structure of this formula, one from Alexandria in space group Pnma."]}, "run_times": {"this_property": ["r²SCAN single point with independent-particle optics (6 atoms, 500 k-points, 87 bands, k·p interpolation between the k-points): 64 s on 4 vCPUs (Intel Xeon)."]}}